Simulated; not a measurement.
{"formula": "KPbCeCl6", "space_group": "P-31c", "property": "magnetic ground state among collinear orders", "method": {"name": "r²SCAN+U (U = 1 eV on Ce)", "program": "dft", "known_error": "On oxides and halides of Ce and uranium we have tested it on only two measured magnets, which are too few to give its error."}, "notes": ["The moments are spins alone, and a site's is that within a sphere whose radius is about 0.4 of its atom's shortest bond.", "The values with spin–orbit coupling rest on a further run, with no atom moved and the spins started along c. All the others leave it out. A small change in Ce's spin doesn't show that the coupling matters little.", "This is the lowest state found from seven collinear starts.", "The electrons with a U may settle in several states, and this is the lowest that a search found in this cell. The moment on Ce is the spin alone, without the orbital moment, which opposes the spin and is usually larger.", "In our tests on UO₂, CeO₂ and CeF₃, the gap in r²SCAN+U was about 1 to 3 eV too narrow (against the measured gaps in Chen and Kaltsoyannis, J. Phys. Chem. C 126, 11426, 2022; Lukens et al., Chemical Science, 2023; and Itoh et al., Journal of Luminescence, 2009)."], "caution": "Some of these results are doubtful; see the notes after them.", "structure": {"cell": {"a": 7.428, "c": 12.988}, "sites": [["K", "2b", 0, 0, 0], ["Pb", "2c", "1/3", "2/3", 0.25], ["Ce", "2d", "2/3", "1/3", 0.25], ["Cl", "12i", 0.0127, 0.3661, 0.6316]], "relaxed_in": "r²SCAN+U (U = 1 eV on Ce)", "starting_structure": "a calculated one from the Alexandria database"}, "values": {"magnetic_order": "ferromagnetic", "kind_of_order_is_decided_in_this_method": false, "net_moment_μB_per_formula_unit": 1.0, "magnetisation_T": 0.038, "site_moments_μB": {"Ce": 0.99}, "with_spin_orbit": {"sizes_of_spin_moments_μB": {"Ce": 0.98}, "net_spin_moment_μB_per_formula_unit": 0.99}, "without_it_on_the_same_k_points": {"sizes_of_spin_moments_μB": {"Ce": 0.99}, "net_spin_moment_μB_per_formula_unit": 1.0}}, "ground_state": {"method": "r²SCAN+U", "program": "dft", "energy_above_hull_meV_per_atom": 43}, "notes_on_the_results": {"notes": ["The magnetic order is undecided, since the lowest states are too close to rank with confidence. One of them has opposed spins and no net moment, and the values are for another. The spins lie 7.4 Å or more apart and hardly couple, so they would be paramagnetic at all but the lowest temperatures."]}}